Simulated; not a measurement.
{"formula": "Mg2ZnO3", "space_group": "Cmc2_1", "property": "Seebeck coefficient against doping and temperature", "of": {"carriers": "holes"}, "method": {"name": "Boltzmann equation at a constant relaxation time, on HSE06's bands with spin–orbit coupling, as our own script fitted them to its levels and r²SCAN's", "program": "The DFT code and BoltzTraP2 26.3.1", "known_error": "In our only tests with gaps over 1 eV in r²SCAN, on three oxides and TiCoSb, whose gaps reach 2.2 eV, it fell short of all 14 measured coefficients, typically by a third."}, "notes": ["BoltzTraP2 interpolated the bands from 123 k-points that symmetry leaves distinct, and misses further points near the edges by about 1 meV.", "Each mass is that of one parabolic band with as many holes and the same conductivity or Seebeck coefficient.", "The values without an axis are for grains of all orientations side by side.", "While one sign of carrier conducts, the coefficient depends on how the relaxation time changes with energy, and not on its length. The second set of values has scattering in proportion to the density of states, which in doped crystals missed measurements by more, nearly always falling short, and sometimes had the wrong sign.", "Doping only moves the Fermi level in the static crystal's bands, which is crude at 10²¹ per cm³. Phonon drag and polarons are left out, and whether the crystal can be so doped or so heated isn't calculated.", "The remaining notes are on the crystal's structure and ground state.", "The gap in r²SCAN is typically 20 to 30% too narrow, by our tests."], "caution": "Some of these results are doubtful; see the notes after them.", "structure": {"cell": {"a": 9.781, "b": 5.645, "c": 5.131}, "sites": [["Mg", "8b", 0.1663, 0.168, 0], ["Zn", "4a", 0, 0.3324, 0.4979], ["O", "4a", 0, 0.3329, 0.8865], ["O", "8b", 0.1677, 0.1648, 0.3856]], "relaxed_in": "r²SCAN", "starting_structure": "a calculated one from the Alexandria database"}, "values": {"net_doping_per_cm3": [1e+18, 1e+19, 1e+20, 1e+21], "seebeck_coefficient_microvolt_per_K": {"300 K": [636, 438, 250, 119], "600 K": [791, 593, 398, 223], "900 K": [864, 666, 469, 278]}, "seebeck_coefficient_with_scattering_by_density_of_states_microvolt_per_K": {"300 K": [551, 353, 165, 23], "600 K": [677, 479, 283, 109], "900 K": [760, 561, 364, 180]}, "seebeck_coefficient_by_axis_microvolt_per_K": {"a": {"300 K": [666, 468, 277, 125], "600 K": [796, 598, 402, 220], "900 K": [871, 673, 476, 285]}, "b": {"300 K": [678, 481, 290, 137], "600 K": [801, 603, 407, 221], "900 K": [863, 664, 467, 274]}, "c": {"300 K": [616, 419, 231, 108], "600 K": [785, 587, 392, 225], "900 K": [863, 665, 468, 278]}}, "conductivity_over_relaxation_time_1e18_per_ohm_m_s": {"300 K": [0.011, 0.1, 0.99, 7.0], "600 K": [0.0063, 0.063, 0.61, 5.4], "900 K": [0.0047, 0.047, 0.47, 4.4]}, "conductivity_over_relaxation_time_by_axis_1e18_per_ohm_m_s": {"a": {"300 K": [0.0047, 0.047, 0.46, 4.0], "600 K": [0.0032, 0.032, 0.32, 2.8], "900 K": [0.0025, 0.025, 0.24, 2.3]}, "b": {"300 K": [0.0062, 0.062, 0.62, 5.8], "600 K": [0.0047, 0.047, 0.46, 4.3], "900 K": [0.0036, 0.035, 0.35, 3.4]}, "c": {"300 K": [0.021, 0.21, 1.9, 11], "600 K": [0.011, 0.11, 1.1, 9.1], "900 K": [0.0081, 0.081, 0.8, 7.6]}}, "fermi_level_below_the_valence_band_top_eV": {"300 K": [-0.13, -0.07, 0.0, 0.08], "600 K": [-0.34, -0.22, -0.1, 0.03], "900 K": [-0.58, -0.4, -0.22, -0.04]}, "conductivity_mass_in_electron_masses": {"300 K": [2.7, 2.7, 2.9, 4.0], "600 K": [4.5, 4.5, 4.6, 5.2], "900 K": [6.0, 6.0, 6.0, 6.4]}, "seebeck_mass_in_electron_masses": {"300 K": [3.0, 3.0, 3.2, 4.5], "600 K": [5.0, 5.0, 5.1, 5.8], "900 K": [5.9, 5.9, 5.9, 6.1]}, "highest_power_factor_over_relaxation_time_1e10_W_per_m_K2_s": {"300 K": 9.9, "600 K": 27, "900 K": 34}, "doping_at_that_power_factor_per_cm3": {"300 K": 1e+21, "600 K": 1e+21, "900 K": 1e+21}, "seebeck_coefficient_at_that_power_factor_microvolt_per_K": {"300 K": 119, "600 K": 223, "900 K": 278}, "gap_of_these_bands_eV": 4.3}, "ground_state": {"method": "r²SCAN", "program": "dft", "energy_above_hull_meV_per_atom": 72, "magnetic_order": "none"}, "notes_on_the_results": {"notes": ["The bands are r²SCAN's, corrected by a fit to HSE06's own levels at 42 k-points. Near the edges the fit misses a point that is left out of it by about 4 meV, on average.", "The bands have a gap of 4.30 eV, against a gap of 3.18 eV in r²SCAN with spin–orbit coupling.", "Within 0.3 eV of their top, the valence bands have maxima at Γ (one valley), at Γ (one valley, 0.10 eV lower) and at Γ (one valley, 0.15 eV lower).", "The highest power factor is sought among the dopings of 10¹⁷ to 10²¹ per cm³ that give the coefficient the carriers' own sign, and leave the Fermi level within 0.5 eV of the gap. At 300, 600 and 900 K it is still rising at one of those limits.", "The remaining notes are on the crystal's structure and ground state.", "Another structure of this formula, one from the Materials Project in space group P-3m1, lies 38 meV per atom below the crystal."]}, "run_times": {"this_property": ["r²SCAN+SOC single point with band energies, 5 runs (12 atoms, 72 k-points): from 8 s (bands at 31 k-points) to 21 s (bands at 58 k-points) on 16 vCPUs, summing to 63 s.", "Gaussian-process model of a hybrid's correction to the bands, 3 runs: 1 to 2 s each on 4 vCPUs (AMD EPYC), summing to 5 s.", "HSE06+SOC single point with band energies, 2 runs (12 atoms, 36 k-points, light settings): 65 s (bands at 12 k-points) and 68 s (bands at 18 k-points) on 16 vCPUs (AMD EPYC).", "BoltzTraP2, band interpolation and Boltzmann transport (12 atoms, 18 bands, 123 irreducible k-points): 11 s on 4 vCPUs (AMD EPYC).", "BoltzTraP2, band interpolation and search for valleys (12 atoms, 18 bands, 123 irreducible k-points): 4 s on 4 vCPUs (AMD EPYC).", "Together these used 54 vCPU-minutes."]}}